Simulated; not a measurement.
{"formula": "SrZn7Al5", "space_group": "Imm2", "property": "relaxed structure and formation energy", "method": {"name": "r²SCAN", "program": "dft", "known_error": "On alloys and other crystals with few anions or none in our tests, it missed measured formation enthalpies by 0.05 eV per atom and volumes by 1.5% on average. Its competing phases and elements may have used any of our builds. Put on one zero, their energies agreed within 0.13 meV per atom in nine of ten, but about one magnetic run in fifty ended in another state."}, "notes": ["A learned potential took the relaxation's first steps, and DFT finished it. No distortion of lower symmetry was looked for, except any that an order of spins or orbitals brings, so the crystal may be unstable against one.", "The hull is built from a list of measured and predicted phases of these elements, in the same method. Most of those were relaxed by a learned potential and then loosely by DFT, which in a few left the potential's cell as it was.", "The states at the Fermi level are averaged over about 0.1 eV.", "A label such as Zn1 counts that element's sites, in the structure's order.", "The formation energy is relative to fcc Sr (ferromagnetic in r²SCAN, unlike the real metal; the moments lower that metal by about 8 meV per Sr atom), hcp Zn and fcc Al.", "Our list of phases has no other structure of this formula, so none was compared."], "structure": {"cell": {"a": 5.559, "b": 8.964, "c": 8.853}, "sites": [["Sr", "2a", 0, 0, 0], ["Zn", "2a", 0, 0, 0.3533], ["Zn", "2a", 0, 0, 0.6411], ["Zn", "2b", 0, 0.5, 0.278], ["Zn", "4d", 0, 0.275, 0.4993], ["Zn", "4d", 0, 0.3564, 0.9973], ["Al", "2b", 0, 0.5, 0.728], ["Al", "8e", 0.2484, 0.2549, 0.2478]], "relaxed_in": "r²SCAN", "before_relaxation": {"source": "a calculated one from the Alexandria database", "space_group": "Imm2", "cell": {"a": 5.606, "b": 9.099, "c": 8.97}, "sites": [["Sr", "2a", 0, 0, 0], ["Zn", "2a", 0, 0, 0.3537], ["Zn", "2a", 0, 0, 0.6418], ["Zn", "2b", 0, 0.5, 0.28], ["Zn", "4d", 0, 0.2808, 0.499], ["Zn", "4d", 0, 0.356, 0.9972], ["Al", "2b", 0, 0.5, 0.7261], ["Al", "8e", 0.2484, 0.2541, 0.2475]]}}, "values": {"formation_energy_eV_per_atom": -0.089, "energy_above_hull_meV_per_atom": 89, "cohesive_energy_eV_per_atom": 2.4, "band_gap_eV": 0.0, "states_at_fermi_level_per_eV_per_atom": 0.29, "unenhanced_sommerfeld_coefficient_mJ_per_K2_per_mol_of_atoms": 0.68, "density_g_per_cm3": 5.12, "volume_Å3_per_atom": 16.97, "magnetic_order": "none", "dimensions_of_bonding": 3, "is_polar": true, "nearest_neighbours_Å": {"Zn–Zn": 2.55, "Zn–Al": 2.61, "Al–Al": 2.68, "Sr–Zn": 3.13}, "neighbours": {"Sr": "10 Zn at 3.13 to 3.43 Å and 10 Al (4 at 3.43, 2 at 3.44 and 4 at 3.46 Å)", "Zn1": "3 Zn (1 at 2.55 and 2 at 2.78 Å), 6 Al (4 at 2.83 and 2 at 2.99 Å) and 1 Sr at 3.13 Å", "Zn2": "9 Zn at 2.55 to 3.32 Å, 4 Al at 2.77 Å and 1 Sr at 3.18 Å", "Zn3": "4 Al at 2.61 Å, 6 Zn (2 at 2.80, 2 at 2.81 and 2 at 3.03 Å) and 2 Sr at 3.40 Å [distorted icosahedron]", "Zn4": "5 Al (2 at 2.62, 2 at 2.63 and 1 at 2.86 Å), 5 Zn at 2.77 to 3.02 Å and 2 Sr at 3.43 Å [distorted icosahedron]", "Zn5": "8 Zn at 2.57 to 3.32 Å, 5 Al (1 at 2.71, 2 at 2.77 and 2 at 2.80 Å) and 1 Sr at 3.19 Å", "Al1": "4 Al at 2.68 Å, 6 Zn (2 at 2.71, 2 at 2.86 and 2 at 2.99 Å) and 2 Sr at 3.44 Å [distorted icosahedron]", "Al2": "7 Zn at 2.61 to 2.83 Å, 3 Al (1 at 2.68, 1 at 2.76 and 1 at 2.80 Å) and 2 Sr at 3.43 and 3.46 Å [icosahedron]"}, "lowest_mixture_of_other_formulas": [{"formula": "Sr4Zn51", "space_group": "R-3", "share_of_atoms": 0.54, "formation_energy_eV_per_atom": -0.219, "structure_is_from": "the Materials Project"}, {"formula": "Al", "share_of_atoms": 0.272}, {"formula": "SrZnAl3", "space_group": "I4mm", "share_of_atoms": 0.188, "formation_energy_eV_per_atom": -0.316, "structure_is_by_analogy": true}], "energy_above_that_mixture_meV_per_atom": 89}, "notes_on_the_results": {"notes": ["No lower state came from starting with parallel spins."]}, "run_times": {"relaxation_and_ground_state": ["The learned potential PET-MAD, first guess at the structure, which DFT may not use (13 atoms): 12 s on 4 vCPUs (AMD EPYC).", "r²SCAN single point, 4 runs (13 atoms): from 17 s (160 k-points, light settings) to 32 s (160 k-points, spin-polarised, light settings) on 4 vCPUs (AMD EPYC), summing to 91 s.", "r²SCAN single point (13 atoms, 384 k-points): 11 s on 16 vCPUs (AMD EPYC).", "r²SCAN relaxation, 2 runs (13 atoms, 5 steps): 10 s (180 k-points) and 18 s (384 k-points) on 16 vCPUs (AMD EPYC).", "r²SCAN single point with band energies (13 atoms, 256 k-points, bands at 195 k-points): 17 s on 16 vCPUs (AMD EPYC).", "Together these used 22 vCPU-minutes."]}}